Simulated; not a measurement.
{"formula": "WIr", "space_group": "Pmma", "property": "phonon-limited electrical resistivity", "method": {"name": "Harmonic phonons and their coupling to the electrons by linear response in PBEsol, with spin–orbit coupling, and then the Boltzmann equation, whose result our own script scales to the converged plasma energy", "program": "dft", "known_error": "In our tests on 16 heavy metals it gave 0.6 to 1.3 times the measured resistivities, and typically 0.85 times."}, "notes": ["The mesh of phonons stands for a supercell 11 Å wide. The electrons' smearing of 0.4 eV, with which the phonons were calculated, can hide a weak charge-density wave. For the sums over the Fermi surface, the phonons and their coupling were interpolated onto a much denser mesh.", "The resistivity that is given without an axis is the inverse of the conductivity's mean over directions, the mean free path is a mean too, and the plasma energy a root mean square.", "In our tests on 19 superconductors, which were without spin–orbit coupling, λ in PBEsol missed the value inferred from experiment by a factor of 1.4 on average.", "It's in PBEsol since the DFT code's linear response in r²SCAN doesn't take spin–orbit coupling."], "caution": "Some of these results are doubtful; see the notes after them.", "values": {"resistivity_300K_microohm_cm": 13, "resistivity_by_axis_300K_microohm_cm": {"a": 14, "b": 12, "c": 13}, "resistivity_rise_300K_percent_per_K": 0.36, "resistivity_77K_microohm_cm": 1.9, "resistivity_of_8nm_wire_along_best_of_three_axes_300K_microohm_cm": 18, "current_weighted_mean_free_path_300K_nm": 7.6, "drude_lifetime_300K_fs": 11, "electronic_thermal_conductivity_by_wiedemann_franz_300K_W_per_m_K": 58, "plasma_energy_eV": 6.0, "plasma_energy_by_axis_eV": {"a": 5.8, "b": 6.5, "c": 5.7}, "root_mean_square_fermi_speed_1e6_m_per_s": 0.58, "states_of_both_spins_at_fermi_level_per_eV_per_atom": 0.6, "electron_phonon_coupling_lambda": 0.41, "transport_electron_phonon_coupling": 0.41, "phonon_energy_below_which_half_of_the_transport_coupling_lies_meV": 19, "phonon_energy_below_which_half_of_the_resistivity_at_77K_lies_meV": 17}, "structure": {"cell": {"a": 4.456, "b": 2.766, "c": 4.827}, "sites": [["W", "2e", 0.25, 0, 0.1724], ["Ir", "2f", 0.25, 0.5, 0.6768]], "relaxed_in": "r²SCAN", "starting_structure": "a measured one from the Crystallography Open Database"}, "ground_state": {"method": "r²SCAN", "program": "dft", "energy_above_hull_meV_per_atom": 0, "magnetic_order": "none"}, "notes_on_the_results": {"notes": ["The values aren't for the structure given, but for the one to which it relaxes again in PBEsol without spin–orbit coupling, where its volume is 1.1% smaller.", "In μΩ cm, the resistivity is 1207 times the transport coupling, λ_tr, over the square of the plasma energy in eV, times 0.96 for how fully 300 K excites the phonons, and times 0.96 for the rest: the current favours the states that scatter least, and the bands change within kT of the Fermi level. The rise with temperature and the value at 77 K are by Ziman's formula, which at 77 K lay 10 to 80% above the full Boltzmann equation in our tests.", "The wire is a square one along b, the best of three directions at right angles, whose walls scatter every electron diffusely. Wires in other directions may differ: in our two tests on cubic metals, they gave up to 7% more in NiAl, and about twice as much in ReO₃.", "The mean free path isn't scaled to the converged plasma energy, and its convergence with the mesh for the Fermi surface wasn't checked. With an eighth of the points on the mesh for the Fermi surface, the resistivity comes out 1% lower, and changes by up to 5% along single directions, and the wire's differs by 2%. The full mesh's density of states is within 3% of the converged one. The phonons' own mesh wasn't refined. At q = (0.5, 0, 0), q = (0.5, 0, 0.5), q = (0.5, 0.5, 0) and q = (0.5, 0.5, 0.5) in the reciprocal axes of the cell that is given, where a distortion would double the primitive cell, the phonons are merely interpolated, so an instability there could be missed."]}, "run_times": {"this_property": ["PBEsol single point (4 atoms, 144 k-points): 3 s on 4 vCPUs (AMD EPYC 9R45).", "PBEsol relaxation, 2 runs (4 atoms): 10 s (600 k-points, 6 steps) and 28 s (3,520 k-points, 5 steps) on 4 vCPUs (Intel Xeon 6975P-C).", "PBEsol+SOC DFPT electron–phonon coupling with its ground state, Boltzmann resistivity and Eliashberg equations (4 atoms, 648 k-points, 24-point q-mesh, 12,288-point fine k- and q-mesh): 47 min on 60 vCPUs (AMD EPYC).", "Together these used 47 vCPU-hours."]}}